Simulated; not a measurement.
{"formula": "C4H5N3O5", "space_group": "P-1", "property": "orbital make-up of the electronic states", "method": {"name": "r²SCAN+rVV10, with Löwdin's projections of the states", "program": "our DFT code", "known_error": "In our tests on 61 crystals, our DFT code and VASP agreed within 0.05 eV on a centre and 1 point on a share nine times in ten, but another choice of orbitals often changes a share by 10 to 60% of itself, and typically moves a centre by 0.1 eV, or by 0.3 for an early metal's d and 0.7 for a metal's p."}, "notes": ["Our DFT code projects the states on free atoms' orbitals, made orthogonal by Löwdin's method, and our own script averages over energy, so counts and shares are approximate.", "A shell's centre is the mean energy of the middle 80% of its filled states, over all its element's atoms, and its marks are the means around their 10% and 90% points. Its count includes its share of the bonds, so a formally empty shell has one too.", "Energies are from the valence-band top, and states are counted down to −12 eV. A shell may have gaps between its marks, so its centre is a mean and needn't be a level. Weight in a distant band can pull a mark far out, and the centre too.", "The shares of the highest filled and the lowest empty state are means over any states that are degenerate with them. Those within 0.3 eV can differ, since a flatter band nearby can outweigh that state.", "The rest of the states lies in shells that aren't named, such as most elements' outer s, or in no orbital, as between the atoms.", "The remaining notes are on the crystal's structure and ground state.", "In a crystal of molecules, the gap in r²SCAN+rVV10 was typically 35 to 45% narrower than by G₀W₀ in our tests."], "caution": "Some of these results are doubtful; see the notes after them.", "structure": {"cell": {"a": 6.172, "b": 6.803, "c": 8.018, "alpha": 100, "beta": 89.7, "gamma": 109.78}, "sites": [["C", "2i", 0.0677, 0.1611, 0.3557], ["C", "2i", 0.1566, 0.0649, 0.8384], ["C", "2i", 0.2534, 0.9081, 0.7951], ["C", "2i", 0.2541, 0.2687, 0.4893], ["H", "2i", 0.1288, 0.627, 0.6146], ["H", "2i", 0.1961, 0.7909, 0.2722], ["H", "2i", 0.2482, 0.5895, 0.1827], ["H", "2i", 0.406, 0.8879, 0.8423], ["H", "2i", 0.5251, 0.2355, 0.5888], ["O", "2i", 0.1284, 0.3684, 0.9914], ["O", "2i", 0.2645, 0.4329, 0.5849], ["O", "2i", 0.2669, 0.6864, 0.2906], ["O", "2i", 0.3952, 0.1637, 0.4941], ["O", "2i", 0.429, 0.2846, 0.0402], ["N", "2i", 0.0416, 0.9784, 0.2545], ["N", "2i", 0.1075, 0.7665, 0.6722], ["N", "2i", 0.244, 0.2511, 0.9639]], "relaxed_in": "r²SCAN+rVV10", "starting_structure": "a measured one from the Crystallography Open Database"}, "values": {"filled_shells": {"C 2p": {"electrons_per_atom": 2.2, "centre_eV": -5.18, "lower_mark_eV": -9.7, "upper_mark_eV": -0.4}, "H 1s": {"electrons_per_atom": 0.5, "centre_eV": -7.09, "lower_mark_eV": -10.4, "upper_mark_eV": -4.3}, "O 2p": {"electrons_per_atom": 4.6, "centre_eV": -3.26, "lower_mark_eV": -7.7, "upper_mark_eV": -0.8}, "N 2p": {"electrons_per_atom": 3.0, "centre_eV": -5.31, "lower_mark_eV": -9.3, "upper_mark_eV": -1.5}}, "shares_within_0.3_eV_of_the_valence_band_top_percent": {"C 2p": 73, "O 2p": 19, "N 2p": 7, "the rest": 1}, "shares_within_0.3_eV_of_the_conduction_band_bottom_percent": {"O 2p": 45, "N 2p": 36, "C 2p": 16, "the rest": 3}, "shares_of_the_highest_filled_state_percent": {"C 2p": 74, "O 2p": 19, "N 2p": 7, "the rest": 1}, "shares_of_the_lowest_empty_state_percent": {"O 2p": 42, "N 2p": 36, "C 2p": 19, "the rest": 3}}, "ground_state": {"method": "r²SCAN+rVV10", "program": "our DFT code", "energy_above_hull_meV_per_atom": 313, "magnetic_order": "none"}, "notes_on_the_results": {"notes": ["What a shell has below the lowest energy that is counted, as in the 2s bands of N, O and F, is left out, so its count can be short. That limit may run through a band here, so the marks and centres of H 1s may depend on it.", "The remaining notes are on the crystal's structure and ground state.", "Its volume ends 7% smaller than in the measured structure from which it began. The calculation leaves out thermal and zero-point expansion.", "Another structure of this formula, a measured one (COD 2207159) in space group Cmc2_1, made of separate C₄H₃O₄N₃ and H₂O groups whose atoms are bonded differently, lies 106 meV per atom below the crystal."]}, "run_times": {"this_property": ["Our DFT code, r²SCAN+rVV10 single point with density of states (34 atoms, 80 k-points, 630-point k-mesh for the density of states): 60 s on 16 vCPUs (AMD EPYC)."]}}